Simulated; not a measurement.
{"formula": "ScHf3Pt2", "space_group": "Pmc2_1", "property": "orbital make-up of the electronic states", "method": {"name": "r²SCAN, with Löwdin's projections of the states", "program": "our DFT code", "known_error": "In our tests on 61 crystals, our DFT code and VASP agreed within 0.05 eV on a centre and 1 point on a share nine times in ten, but another choice of orbitals often changes a share by 10 to 60% of itself, and typically moves a centre by 0.1 eV, or by 0.3 for an early metal's d and 0.7 for a metal's p."}, "notes": ["Our DFT code projects the states on free atoms' orbitals, made orthogonal by Löwdin's method, and our own script averages over energy, so counts and shares are approximate.", "A shell's centre is the mean energy of the middle 80% of its filled states, over all its element's atoms, and its marks are the means around their 10% and 90% points. Its count includes its share of the bonds, so a formally empty shell has one too.", "Energies are from the Fermi level, and states are counted down to −12 eV, or −17 for Sc 3d and Hf 5d. A shell may have gaps between its marks, so its centre is a mean and needn't be a level. Weight in a distant band can pull a mark far out, and the centre too.", "Densities of states are of both spins, and are converged to about 5%, except beside narrow peaks and in dips. Those at the Fermi level are averaged over about 0.1 eV, so beside a steep edge they take in its tail.", "The rest of the states lies in shells that aren't named, such as most elements' outer s, or in no orbital, as between the atoms. Most metals' empty p shells aren't projected on, so their neighbours' counts and shares take in part of that weight.", "The d shell of Sc is wide enough to take in part of the neighbours' states, so its weight in the filled states and at the Fermi level can be too high.", "These states are calculated without spin–orbit coupling, which would split Hf 5d and Pt 5d."], "values": {"filled_shells": {"Sc 3d": {"electrons_per_atom": 1.8, "centre_eV": -1.88, "lower_mark_eV": -4.8, "upper_mark_eV": -0.2}, "Hf 5d": {"electrons_per_atom": 3.0, "centre_eV": -2.46, "lower_mark_eV": -5.1, "upper_mark_eV": -0.4}, "Pt 5d": {"electrons_per_atom": 8.7, "centre_eV": -4.37, "lower_mark_eV": -5.1, "upper_mark_eV": -3.4}}, "states_at_the_fermi_level_per_eV_per_atom": 0.48, "mean_states_per_eV_per_atom_in_ranges_from_the_fermi_level": {"−1.5 to 0 eV": 0.78, "−0.3 to 0 eV": 0.66, "0 to 0.3 eV": 0.33, "0 to 1.5 eV": 1.02}, "shares_at_the_fermi_level_percent": {"Hf 5d": 54, "Sc 3d": 19, "Pt 5d": 9, "the rest": 18}, "states_at_the_fermi_level_per_eV_per_atom_of_its_element": {"Sc 3d": 0.55, "Hf 5d": 0.52, "Pt 5d": 0.13}}, "structure": {"cell": {"a": 4.569, "b": 8.095, "c": 6.563}, "sites": [["Sc", "2a", 0, 0.0678, 0], ["Hf", "2a", 0, 0.3315, 0.355], ["Hf", "2b", 0.5, 0.1656, 0.6702], ["Hf", "2b", 0.5, 0.4285, 0.021], ["Pt", "2a", 0, 0.3421, 0.7594], ["Pt", "2b", 0.5, 0.161, 0.2657]], "relaxed_in": "r²SCAN", "starting_structure": "a calculated one from the Alexandria database"}, "ground_state": {"method": "r²SCAN", "program": "our DFT code", "energy_above_hull_meV_per_atom": 0, "magnetic_order": "none"}, "notes_on_the_results": {"notes": ["Within 1.5 eV of the Fermi level the density of states, per eV and atom and averaged over about 0.1 eV, is highest (1.82) at +1.10 eV. Within 1.5 eV of the Fermi level it is lowest (0.23) at +0.30 eV."]}, "run_times": {"this_property": ["Our DFT code, r²SCAN single point with density of states (12 atoms, 240 k-points, 1,200-point k-mesh for the density of states): 82 s on 16 vCPUs (AMD EPYC)."]}}